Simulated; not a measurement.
{"material": "amorphous B₀.₆Sc₀.₄O₁.₅ on monolayer WSe₂", "family": "amorphous insulators on monolayer channels", "design": {"channel": "WSe2", "host": "B", "guest": "Sc", "share": 0.4, "nitrogen": 0}, "what": "one periodic stack of amorphous B₀.₆Sc₀.₄O₁.₅ and monolayer WSe₂, with two interfaces", "formula": "Sc23W12B35H8O91Se24", "method": "A stack is periodic, with one perfect trigonal prismatic sheet of 12 formula units between the two faces of a film of the insulator. The film was melted and quenched alone by the learned potential PET-MAD, with every mass set to 25 u, and four hydrogens on each face, which extra anions balance (two H₂O in an oxide). Restraints kept it within 21 Å, the anions apart, and each hydrogen on an anion near its face. That potential, with D3's dispersion, laid the sheet on the film and set the stack's height. Then r²SCAN+rVV10 relaxed its atoms for up to about eight steps at Γ, and r²SCAN at one other k-point lined up the sheet and the film's middle by the potentials at their atoms. The insulator's edges are medians over 6 cells of the glass alone, which PET-MAD quenched and r²SCAN relaxed. They are from PBE0 with 1/ε∞ of exact exchange, in one snapshot of PET-MAD's zero-point and 300 K vibrations. The sheet is cut from the 2H crystal, as r²SCAN+rVV10 relaxes that. Its edges are the free sheet's in HSE06, each moved as spin–orbit coupling moves r²SCAN's. The code is our DFT code, but for the crystal, the spin–orbit shifts and the glass's ε∞, which are VASP's.", "check_against_measurements": {"summary": "This method failed its check, against 20 barriers for holes by photoemission on MoS₂ and WS₂ of one or more layers. A change of insulator was 1.31 eV off (root mean square), where 0.5 was allowed and predicting no change gives 1.28. The values were 1.0 eV off, and the worst, one each of TiO₂ and ZnO, 2.5 eV. Three changes of channel on silica were 0.95 eV off, against 0.57. Six conduction edges by internal photoemission were from 0.4 eV too low to 1.4 eV too high. These figures are from before hydrogen was tethered to the anions in the melt. The channel's gap, which the barrier for electrons subtracts, is unchecked, as are the density, the permittivity and the bonds.", "properties": {}}, "caveats": ["The barriers rest on the dipoles of the film's faces, which the potential and the assumed amount of hydrogen set, and the standard errors leave that out. The potential feels no long-range field, and nothing keeps a film unpolarised. So a stack's barriers are for the film's middle, between faces whose own can differ by 2 eV. An insulator that is grown on a sheet may meet it quite differently, and its screening of the sheet's gap isn't included.", "A stack has a gap if r²SCAN gives it over 0.3 eV at its one k-point. The others are averaged in, and the mean is unsound if they are the majority.", "By our own rule, a cell is partly crystallised if its cations' strongest Bragg peak is over half a perfect crystal's. Glassy ones have 0.15 to 0.4 of it, and some lie between.", "The hybrid's gaps of these glasses can miss those of real films by about 2 eV either way. Silica's is 9.9 eV against a measured 8.9 (Afanas'ev and Stesmans, 2000).", "The quick quench leaves defects in some films, such as molecules of water, or silicon with under four anions."], "this_stack": {"electron_barrier_ev": 2.35, "hole_barrier_ev": 3.646, "r2scan_gap_at_one_k_point_ev": 2.276}, "mean_of_all_stacks": {"electron_barrier_ev": 2.166, "hole_barrier_ev": 3.831, "percent_with_a_gap": 100.0}, "partly_crystallised": false, "strongest_bragg_peak_of_the_cations": 0.143, "closest_pair_across_without_hydrogen": {"atoms": "Se–O", "angstrom": 3.07}, "hydrogens_on_no_anion": 0, "quench_ps": 15.0, "structure_from_learned_potential": {"lattice_angstrom": [[11.424, 0.0, 0.0], [-5.712, 9.894, 0.0], [0.0, 0.0, 25.118]], "sites_fractional": [["W", 0.1824, 0.6713, 0.0605], ["Se", 0.8481, 0.3377, 0.9946], ["Se", 0.8501, 0.3384, 0.1275], ["W", 0.348, 0.0038, 0.0616], ["Se", 0.0146, 0.671, 0.995], ["Se", 0.0158, 0.6709, 0.127], ["W", 0.1821, 0.1716, 0.0608], ["Se", 0.8488, 0.837, 0.9953], ["Se", 0.8486, 0.8384, 0.1273], ["W", 0.349, 0.5043, 0.0602], ["Se", 0.0154, 0.1708, 0.9942], ["Se", 0.0157, 0.1718, 0.1268], ["W", 0.5158, 0.838, 0.0606], ["Se", 0.182, 0.5045, 0.9939], ["Se", 0.1825, 0.5042, 0.1256], ["W", 0.5151, 0.3397, 0.0618], ["Se", 0.1826, 0.0044, 0.9949], ["Se", 0.1819, 0.0052, 0.1275], ["W", 0.6815, 0.671, 0.0613], ["Se", 0.3491, 0.3376, 0.9944], ["Se", 0.3475, 0.3385, 0.1272], ["W", 0.8491, 0.005, 0.0607], ["Se", 0.5162, 0.6717, 0.9944], ["Se", 0.5141, 0.6707, 0.1269], ["W", 0.6839, 0.1716, 0.0616], ["Se", 0.3491, 0.8388, 0.9947], ["Se", 0.349, 0.837, 0.1271], ["W", 0.848, 0.5042, 0.0613], ["Se", 0.5165, 0.1729, 0.9972], ["Se", 0.5156, 0.1716, 0.1274], ["W", 0.0158, 0.8382, 0.0612], ["Se", 0.6818, 0.5045, 0.9952], ["Se", 0.682, 0.5054, 0.1279], ["W", 0.0153, 0.3376, 0.0603], ["Se", 0.6823, 0.0055, 0.9947], ["Se", 0.6826, 0.0035, 0.1268], ["B", 0.2735, 0.8804, 0.4851], ["O", 0.4682, 0.7364, 0.6913], ["O", 0.0297, 0.3999, 0.5491], ["O", 0.395, 0.9676, 0.5097], ["O", 0.065, 0.041, 0.5682], ["O", 0.5124, 0.1055, 0.5831], ["B", 0.7078, 0.2688, 0.4498], ["Sc", 0.5484, 0.1687, 0.8046], ["B", 0.4745, 0.8412, 0.653], ["Sc", 0.278, 0.2317, 0.4031], ["O", 0.8549, 0.9611, 0.6363], ["B", 0.5953, 0.4491, 0.5467], ["O", 0.436, 0.777, 0.5988], ["O", 0.9654, 0.2658, 0.4457], ["O", 0.4007, 0.2054, 0.6565], ["O", 0.8137, 0.9827, 0.8805], ["O", 0.3896, 0.8921, 0.673], ["B", 0.8536, 0.6076, 0.688], ["O", 0.1583, 0.2182, 0.3449], ["Sc", 0.434, 0.0532, 0.4054], ["O", 0.7892, 0.6192, 0.4601], ["O", 0.418, 0.6447, 0.5356], ["O", 0.8337, 0.8655, 0.2864], ["O", 0.6473, 0.8466, 0.7702], ["O", 0.1477, 0.3084, 0.2616], ["Sc", 0.7458, 0.6317, 0.3053], ["O", 0.9873, 0.3183, 0.6786], ["O", 0.1022, 0.6258, 0.4303], ["O", 0.4612, 0.6663, 0.3967], ["O", 0.0782, 0.3983, 0.807], ["B", 0.7503, 0.8738, 0.3249], ["O", 0.0274, 0.9554, 0.8135], ["Sc", 0.6235, 0.4346, 0.4327], ["O", 0.2085, 0.1989, 0.4836], ["O", 0.5725, 0.2233, 0.4452], ["O", 0.1656, 0.9453, 0.6183], ["O", 0.7001, 0.7655, 0.3588], ["B", 0.6085, 0.7619, 0.4038], ["O", 0.5311, 0.6047, 0.7768], ["O", 0.1569, 0.1886, 0.7876], ["O", 0.6758, 0.4829, 0.3557], ["O", 0.5747, 0.4978, 0.5944], ["O", 0.295, 0.8489, 0.4329], ["O", 0.759, 0.1897, 0.7107], ["O", 0.2643, 0.348, 0.6689], ["Sc", 0.4241, 0.5285, 0.7023], ["O", 0.3377, 0.1324, 0.5411], ["B", 0.5218, 0.7602, 0.5607], ["B", 0.4721, 0.2685, 0.7005], ["B", 0.4178, 0.0687, 0.5462], ["B", 0.2585, 0.4027, 0.6206], ["B", 0.641, 0.9739, 0.3695], ["B", 0.5794, 0.158, 0.2649], ["Sc", 0.397, 0.7978, 0.752], ["O", 0.7705, 0.5473, 0.6445], ["O", 0.0698, 0.101, 0.6797], ["O", 0.8645, 0.8414, 0.4834], ["O", 0.4378, 0.4059, 0.4103], ["O", 0.6989, 0.1331, 0.8003], ["B", 0.1493, 0.6745, 0.781], ["O", 0.2612, 0.478, 0.7524], ["O", 0.4499, 0.0687, 0.8795], ["Sc", 0.8513, 0.9655, 0.8084], ["O", 0.7115, 0.2569, 0.285], ["O", 0.2955, 0.2164, 0.2726], ["B", 0.4736, 0.582, 0.2657], ["B", 0.1997, 0.5065, 0.7913], ["O", 0.6106, 0.9516, 0.6539], ["B", 0.9445, 0.9902, 0.6777], ["O", 0.2685, 0.0659, 0.8109], ["O", 0.594, 0.5898, 0.2572], ["O", 0.8962, 0.5862, 0.2945], ["O", 0.2248, 0.4378, 0.4607], ["O", 0.6524, 0.8246, 0.5576], ["B", 0.6435, 0.7278, 0.7855], ["O", 0.4955, 0.3915, 0.7202], ["B", 0.7644, 0.7249, 0.4634], ["Sc", 0.1831, 0.8247, 0.6715], ["B", 0.3857, 0.6264, 0.3497], ["O", 0.2038, 0.6332, 0.5682], ["B", 0.3236, 0.6336, 0.5808], ["O", 0.1645, 0.7874, 0.2466], ["O", 0.6192, 0.0773, 0.238], ["O", 0.2388, 0.6373, 0.8102], ["O", 0.312, 0.5396, 0.6218], ["B", 0.2748, 0.9767, 0.7754], ["O", 0.1639, 0.5213, 0.2431], ["O", 0.9435, 0.8055, 0.5762], ["O", 0.373, 0.1505, 0.3505], ["O", 0.7595, 0.7341, 0.8046], ["Sc", 0.5737, 0.1138, 0.6562], ["Sc", 0.1014, 0.6013, 0.2991], ["O", 0.6853, 0.4058, 0.5402], ["O", 0.6062, 0.351, 0.8261], ["O", 0.3819, 0.9546, 0.7812], ["O", 0.5257, 0.4529, 0.5038], ["O", 0.7922, 0.3814, 0.423], ["B", 0.1881, 0.7396, 0.4028], ["O", 0.9868, 0.43, 0.3403], ["O", 0.9826, 0.7103, 0.684], ["B", 0.376, 0.1767, 0.2978], ["Sc", 0.9601, 0.7137, 0.5109], ["O", 0.1777, 0.9219, 0.7368], ["O", 0.7816, 0.2673, 0.6276], ["B", 0.8558, 0.2644, 0.6713], ["O", 0.6293, 0.6415, 0.6675], ["Sc", 0.8561, 0.941, 0.5511], ["Sc", 0.8212, 0.3581, 0.5578], ["O", 0.4612, 0.6647, 0.3036], ["O", 0.6286, 0.8944, 0.4122], ["O", 0.3593, 0.4914, 0.2387], ["Sc", 0.2251, 0.1605, 0.6226], ["O", 0.1881, 0.7622, 0.3505], ["O", 0.8919, 0.1216, 0.5186], ["Sc", 0.9627, 0.7822, 0.7643], ["Sc", 0.096, 0.2663, 0.7296], ["O", 0.2225, 0.3202, 0.5783], ["B", 0.7485, 0.1695, 0.2567], ["B", 0.2777, 0.1331, 0.493], ["Sc", 0.1065, 0.2877, 0.5109], ["Sc", 0.4235, 0.5335, 0.4644], ["B", 0.1475, 0.0743, 0.8037], ["B", 0.7858, 0.1543, 0.7607], ["O", 0.2502, 0.5555, 0.3518], ["O", 0.1519, 0.8383, 0.5053], ["B", 0.8672, 0.1922, 0.4809], ["O", 0.199, 0.6996, 0.7298], ["Sc", 0.6918, 0.8407, 0.6839], ["B", 0.1997, 0.2468, 0.2943], ["B", 0.6604, 0.5623, 0.6356], ["B", 0.0754, 0.5347, 0.5555], ["O", 0.8939, 0.1342, 0.7646], ["B", 0.2229, 0.4463, 0.2484], ["O", 0.8652, 0.1768, 0.2456], ["O", 0.7216, 0.9745, 0.3267], ["O", 0.2979, 0.0842, 0.4466], ["Sc", 0.6344, 0.4936, 0.7811], ["O", 0.7543, 0.2113, 0.4887], ["O", 0.8071, 0.5772, 0.739], ["O", 0.6362, 0.7005, 0.4492], ["O", 0.054, 0.6906, 0.8025], ["B", 0.0593, 0.9245, 0.5863], ["O", 0.9715, 0.5638, 0.5517], ["O", 0.5817, 0.0491, 0.3661], ["Sc", 0.0939, 0.454, 0.4072], ["Sc", 0.8113, 0.4195, 0.3402], ["O", 0.4627, 0.1556, 0.2649], ["O", 0.8858, 0.8977, 0.7196], ["O", 0.5347, 0.2042, 0.7244], ["H", 0.9519, 0.2448, 0.2607], ["H", 0.1672, 0.8488, 0.2736], ["H", 0.8624, 0.9339, 0.2592], ["H", 0.104, 0.7826, 0.2187], ["H", 0.3568, 0.0462, 0.8732], ["H", 0.8154, 0.9308, 0.9103], ["H", 0.0255, 0.4146, 0.8327], ["H", 0.4784, 0.1195, 0.9126]]}, "structure_after_r2scan": {"lattice_angstrom": [[11.424, 0.0, 0.0], [-5.712, 9.894, 0.0], [0.0, 0.0, 25.118]], "sites_fractional": [["W", 0.2319, 0.7084, 0.0602], ["Se", 0.8976, 0.3744, 0.994], ["Se", 0.8994, 0.3758, 0.1274], ["W", 0.3976, 0.0407, 0.0612], ["Se", 0.0643, 0.7082, 0.9941], ["Se", 0.0644, 0.7069, 0.1267], ["W", 0.2318, 0.2089, 0.0607], ["Se", 0.8982, 0.8747, 0.9948], ["Se", 0.8978, 0.875, 0.1275], ["W", 0.3983, 0.5411, 0.0601], ["Se", 0.0646, 0.2078, 0.994], ["Se", 0.0651, 0.2093, 0.1273], ["W", 0.5645, 0.875, 0.0609], ["Se", 0.2316, 0.5416, 0.9935], ["Se", 0.2323, 0.5418, 0.1258], ["W", 0.5646, 0.377, 0.0608], ["Se", 0.2314, 0.0414, 0.9946], ["Se", 0.2314, 0.0419, 0.1275], ["W", 0.7312, 0.708, 0.0609], ["Se", 0.3978, 0.3744, 0.9937], ["Se", 0.3979, 0.3754, 0.1274], ["W", 0.8979, 0.042, 0.0608], ["Se", 0.5655, 0.7091, 0.9941], ["Se", 0.5638, 0.7074, 0.1273], ["W", 0.7328, 0.2084, 0.0613], ["Se", 0.3986, 0.8751, 0.9942], ["Se", 0.3974, 0.8739, 0.1277], ["W", 0.8971, 0.5409, 0.0604], ["Se", 0.566, 0.2096, 0.9959], ["Se", 0.5649, 0.21, 0.127], ["W", 0.0648, 0.8749, 0.0609], ["Se", 0.7312, 0.5423, 0.994], ["Se", 0.7317, 0.5418, 0.1275], ["W", 0.0649, 0.3751, 0.0602], ["Se", 0.7308, 0.0419, 0.9945], ["Se", 0.7313, 0.0407, 0.1275], ["B", 0.2561, 0.8622, 0.4822], ["O", 0.4547, 0.724, 0.6924], ["O", 0.0202, 0.3933, 0.5463], ["O", 0.3699, 0.9442, 0.5121], ["O", 0.0485, 0.028, 0.5724], ["O", 0.4952, 0.0864, 0.5832], ["B", 0.696, 0.2599, 0.4481], ["Sc", 0.5313, 0.154, 0.8063], ["B", 0.4614, 0.8307, 0.6548], ["Sc", 0.2617, 0.2346, 0.41], ["O", 0.8409, 0.9561, 0.6387], ["B", 0.5846, 0.4425, 0.547], ["O", 0.4229, 0.7674, 0.6005], ["O", 0.9544, 0.2528, 0.442], ["O", 0.392, 0.1954, 0.6564], ["O", 0.8213, 0.9885, 0.8792], ["O", 0.3761, 0.8802, 0.6754], ["B", 0.8391, 0.5917, 0.6902], ["O", 0.1424, 0.2362, 0.3518], ["Sc", 0.4185, 0.0493, 0.4032], ["O", 0.7801, 0.615, 0.4608], ["O", 0.4033, 0.6365, 0.5361], ["O", 0.7917, 0.8375, 0.2797], ["O", 0.6352, 0.8355, 0.7709], ["O", 0.1336, 0.3238, 0.2674], ["Sc", 0.7096, 0.613, 0.3015], ["O", 0.9738, 0.3049, 0.6761], ["O", 0.1432, 0.6006, 0.4257], ["O", 0.4624, 0.6659, 0.3947], ["O", 0.0592, 0.3842, 0.8037], ["B", 0.7308, 0.8616, 0.323], ["O", 0.016, 0.9401, 0.8139], ["Sc", 0.6147, 0.4279, 0.4344], ["O", 0.1773, 0.1672, 0.4875], ["O", 0.5609, 0.2148, 0.4443], ["O", 0.1509, 0.9314, 0.621], ["O", 0.7045, 0.7701, 0.3628], ["B", 0.6079, 0.7635, 0.4054], ["O", 0.5171, 0.5938, 0.7776], ["O", 0.1339, 0.1735, 0.789], ["O", 0.6613, 0.4765, 0.3568], ["O", 0.5629, 0.4871, 0.5955], ["O", 0.2881, 0.8412, 0.4302], ["O", 0.7458, 0.1876, 0.7097], ["O", 0.2529, 0.3365, 0.6683], ["Sc", 0.4113, 0.516, 0.7031], ["O", 0.3173, 0.1122, 0.5436], ["B", 0.5079, 0.7496, 0.5623], ["B", 0.4587, 0.2562, 0.7018], ["B", 0.3968, 0.0473, 0.5477], ["B", 0.2463, 0.3921, 0.6202], ["B", 0.627, 0.9668, 0.3692], ["B", 0.56, 0.1676, 0.2646], ["Sc", 0.3881, 0.7871, 0.7541], ["O", 0.7554, 0.531, 0.6469], ["O", 0.0582, 0.0893, 0.681], ["O", 0.8553, 0.8353, 0.4875], ["O", 0.4329, 0.401, 0.4117], ["O", 0.6783, 0.1127, 0.7975], ["B", 0.1383, 0.6611, 0.7826], ["O", 0.2474, 0.4627, 0.7525], ["O", 0.439, 0.0661, 0.8835], ["Sc", 0.8427, 0.9571, 0.8069], ["O", 0.692, 0.2641, 0.2854], ["O", 0.285, 0.2389, 0.2796], ["B", 0.4652, 0.5439, 0.2584], ["B", 0.1845, 0.4915, 0.7908], ["O", 0.5972, 0.9417, 0.6563], ["B", 0.9317, 0.98, 0.6793], ["O", 0.2573, 0.0593, 0.8087], ["O", 0.5731, 0.5351, 0.242], ["O", 0.8738, 0.5856, 0.293], ["O", 0.2202, 0.4003, 0.4543], ["O", 0.639, 0.812, 0.5608], ["B", 0.6308, 0.7166, 0.7864], ["O", 0.4822, 0.3794, 0.7215], ["B", 0.7559, 0.721, 0.4654], ["Sc", 0.1686, 0.8071, 0.6728], ["B", 0.4011, 0.5958, 0.3479], ["O", 0.1899, 0.6252, 0.5704], ["B", 0.31, 0.6248, 0.5819], ["O", 0.1601, 0.8174, 0.2496], ["O", 0.5986, 0.0861, 0.2373], ["O", 0.2261, 0.6212, 0.8112], ["O", 0.2987, 0.5291, 0.622], ["B", 0.2608, 0.9639, 0.7759], ["O", 0.154, 0.5354, 0.2429], ["O", 0.9262, 0.793, 0.5815], ["O", 0.3518, 0.1491, 0.3525], ["O", 0.7466, 0.7224, 0.8055], ["Sc", 0.5571, 0.1033, 0.6566], ["Sc", 0.0717, 0.6134, 0.2906], ["O", 0.6753, 0.4, 0.5389], ["O", 0.5928, 0.3376, 0.8269], ["O", 0.3659, 0.9393, 0.7838], ["O", 0.5153, 0.4498, 0.5046], ["O", 0.7804, 0.3753, 0.4225], ["B", 0.1996, 0.719, 0.3995], ["O", 0.9837, 0.4431, 0.3363], ["O", 0.9689, 0.693, 0.6857], ["B", 0.3597, 0.1876, 0.3012], ["Sc", 0.9408, 0.7044, 0.5152], ["O", 0.1632, 0.9056, 0.7377], ["O", 0.7686, 0.2541, 0.6247], ["B", 0.8423, 0.2542, 0.6692], ["O", 0.6177, 0.6295, 0.6691], ["Sc", 0.8422, 0.936, 0.5538], ["Sc", 0.8098, 0.3474, 0.5556], ["O", 0.4911, 0.616, 0.307], ["O", 0.6238, 0.8949, 0.4134], ["O", 0.3439, 0.4985, 0.2341], ["Sc", 0.2139, 0.1497, 0.623], ["O", 0.1872, 0.7424, 0.3478], ["O", 0.8805, 0.1141, 0.5174], ["Sc", 0.9505, 0.7674, 0.7659], ["Sc", 0.0793, 0.2533, 0.7292], ["O", 0.2095, 0.3099, 0.5777], ["B", 0.7283, 0.1775, 0.2561], ["B", 0.2577, 0.1136, 0.4954], ["Sc", 0.0924, 0.2758, 0.5101], ["Sc", 0.416, 0.5309, 0.4633], ["B", 0.1331, 0.0618, 0.8036], ["B", 0.7677, 0.141, 0.7581], ["O", 0.2687, 0.5159, 0.3452], ["O", 0.1291, 0.8137, 0.4984], ["B", 0.8572, 0.1832, 0.4779], ["O", 0.1885, 0.6867, 0.7314], ["Sc", 0.6786, 0.8295, 0.6848], ["B", 0.1864, 0.2654, 0.3008], ["B", 0.6477, 0.5494, 0.6374], ["B", 0.0632, 0.5266, 0.5554], ["O", 0.8751, 0.1191, 0.7603], ["B", 0.2115, 0.4592, 0.2502], ["O", 0.846, 0.1864, 0.2465], ["O", 0.6949, 0.9574, 0.3237], ["O", 0.2901, 0.0791, 0.4483], ["Sc", 0.6202, 0.482, 0.7833], ["O", 0.7447, 0.203, 0.4862], ["O", 0.7929, 0.5623, 0.7412], ["O", 0.6293, 0.7005, 0.4519], ["O", 0.0427, 0.6771, 0.8038], ["B", 0.0424, 0.9119, 0.5909], ["O", 0.9579, 0.5536, 0.5527], ["O", 0.5689, 0.0434, 0.3665], ["Sc", 0.1015, 0.4237, 0.3924], ["Sc", 0.8023, 0.4221, 0.3412], ["O", 0.4431, 0.1651, 0.2663], ["O", 0.8737, 0.8843, 0.72], ["O", 0.5165, 0.1885, 0.7265], ["H", 0.9304, 0.2551, 0.2628], ["H", 0.2255, 0.8869, 0.2726], ["H", 0.8054, 0.8912, 0.2483], ["H", 0.1839, 0.8498, 0.2134], ["H", 0.3446, 0.0418, 0.8809], ["H", 0.8592, 0.9687, 0.9098], ["H", 0.0046, 0.3964, 0.8299], ["H", 0.4757, 0.1242, 0.9147]]}, "definitions": "The barrier for holes is the channel's valence edge less the insulator's, and that for electrons is the insulator's conduction edge less the channel's. By our own rule, the glass's valence edge passes over one filled level for every 20 anions, which in oxides usually puts it 0.2 to 0.7 eV under the highest, and with nitrogen can put it further. Its conduction edge passes over up to as many empty levels that are spread over fewer than ten atoms.", "run_times": ["r²SCAN and HSE06 on the channel in our DFT code, 2 runs (3 to 12 atoms): 24 to 45 s each on 16 vCPUs (AMD EPYC, Intel Xeon).", "melt, quench and vibrations of the glass with PET-MAD, 6 runs (120 atoms): 2,357 to 3,299 s each on 4 vCPUs (AMD EPYC).", "r²SCAN relaxation of the glass in our DFT code, 6 runs (120 atoms): 150 to 556 s each on 16 vCPUs (AMD EPYC).", "levels of the glass in our DFT code, once with HSE06 and twice with dielectric-dependent PBE0, 6 runs (120 atoms): 279 to 596 s each on 16 vCPUs (AMD EPYC, Intel Xeon).", "melt and quench of the film with PET-MAD, 16 runs (157 atoms): 1,929 to 2,889 s each on 4 vCPUs (AMD EPYC).", "relaxation of the sheet on the film with PET-MAD and D3, 16 runs (193 atoms): 492 to 846 s each on 4 vCPUs (AMD EPYC).", "r²SCAN+rVV10 relaxation of the stack in our DFT code, 16 runs (193 atoms): 77 to 153 s each on 16 vCPUs (AMD EPYC, Intel Xeon)."]}